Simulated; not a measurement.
{"formula": "MnNi4Pt", "space_group": "Cmmm", "property": "plasma frequency and Fermi velocity", "method": {"name": "r²SCAN", "program": "The DFT code and BoltzTraP2 26.3.1", "known_error": "In our tests on 28 metals, its plasma frequencies missed the measured ones by 13% in the median and were mostly too high, most of all in the magnets Fe and FeSn, at 1.7 and 2.6 times the measured."}, "notes": ["BoltzTraP2 interpolated the bands from 3284 irreducible k-points. The sums over the Fermi surface are at 300 K, without spin–orbit coupling. The plasma frequency is Drude's, unscreened. All electrons are taken to have one mean free path λ, which isn't calculated. Correlations that make electrons heavier are left out.", "These are the figures of the magnetic order that is given, and can change much with that order.", "The remaining notes are on the crystal's structure and ground state.", "r²SCAN can give a metal moments that are too large, or that the real one lacks, and can choose the wrong order."], "values": {"plasma_frequency_eV": 5.38, "rms_fermi_velocity_1e5_m_per_s": 4.47, "resistivity_times_mean_free_path_1e-16_ohm_m2": 10.1, "lowest_plasma_frequency_eV": 5.34, "highest_plasma_frequency_eV": 5.41, "resistivity_times_mean_free_path_along_best_axis_1e-16_ohm_m2": 9.64, "resistivity_times_mean_free_path_along_worst_axis_1e-16_ohm_m2": 11.3, "spin_polarisation_of_current_percent": 69}, "structure": {"cell": {"a": 3.64, "b": 10.742, "c": 3.654}, "sites": [["Mn", "2a", 0, 0, 0], ["Ni", "4i", 0, 0.3275, 0], ["Ni", "4j", 0, 0.1745, 0.5], ["Pt", "2c", 0.5, 0, 0.5]], "relaxed_in": "r²SCAN", "starting_structure": "a calculated one from the Alexandria database"}, "ground_state": {"method": "r²SCAN", "program": "dft", "energy_above_hull_meV_per_atom": 39, "magnetic_order": "ferromagnetic"}, "notes_on_the_results": {"notes": ["The plasma frequency is 5.41 eV along b, 5.38 along a and 5.34 along c, with a root mean square of 5.38.", "The resistivity times λ is 9.64 × 10⁻¹⁶ Ω m² along c, 9.65 along a and 11.3 along b, with a harmonic mean of 10.1.", "The mean plasma frequency is 4.95 eV for the majority spin and 2.10 eV for the minority spin, which add in squares. In these sums the two spins have 0.17 and 0.48 states per eV and atom, with root-mean-square velocities of 7.99 and 2.04 × 10⁵ m/s. With one relaxation time, the current's spin polarisation is 69%, in favour of the majority spin."]}, "run_times": {"this_property": ["r²SCAN single point with band energies, 13 runs (6 atoms, 1,200 k-points, spin-polarised): from 17 s (bands at 170 k-points) to 20 s (bands at 547 k-points) on 16 vCPUs (AMD EPYC), summing to 4.0 min.", "BoltzTraP2, band interpolation and Boltzmann transport, 3 runs (6 atoms, 12 bands): from 40 s (170 irreducible k-points) to 44 s (1,156 irreducible k-points) on 4 vCPUs (Intel Xeon), summing to 2.1 min.", "BoltzTraP2, band interpolation and Boltzmann transport (6 atoms, 12 bands, 3,284 irreducible k-points): 57 s on 32 vCPUs (AMD EPYC).", "Together these used 1.7 vCPU-hours."]}}